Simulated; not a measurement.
{"formula": "CaNi6Cu6", "space_group": "Immm", "property": "electric field gradients and quadrupole couplings", "method": {"name": "r²SCAN", "program": "our DFT code", "known_error": "In our tests on 74 crystals, 83 quadrupole couplings of various elements lay typically 10% from the measured ones, and within 25% four times in five, though small ones can be far off."}, "notes": ["The gradients are for atoms at rest. Vzz is the tensor's principal value of largest size. A coupling is the size of eQVzz/h, for the isotope's tabulated quadrupole moment Q (Stone, IAEA, INDC(NDS)-0833, 2021). A site's number counts its element's sites in the structure's order."], "caution": "Some of these results are doubtful; see the notes after them.", "structure": {"cell": {"a": 4.688, "b": 8.22, "c": 8.276}, "sites": [["Ca", "2a", 0, 0, 0], ["Ni", "4j", 0.5, 0, 0.2307], ["Ni", "8k", 0.25, 0.25, 0.25], ["Cu", "4g", 0, 0.3544, 0], ["Cu", "4h", 0, 0.2799, 0.5], ["Cu", "4i", 0, 0, 0.3519]], "relaxed_in": "r²SCAN", "starting_structure": "a calculated one from the Alexandria database"}, "values": {"sites": {"Ca": {"Vzz_1e21_V_per_m2": -0.21, "asymmetry": 0.0, "isotope": "43Ca", "quadrupole_coupling_size_MHz": 0.208, "highest_NQR_line_MHz": 0.045}, "Ni1": {"Vzz_1e21_V_per_m2": -3.04, "asymmetry": 0.26, "isotope": "61Ni", "quadrupole_coupling_size_MHz": 11.9, "highest_NQR_line_MHz": 6.01}, "Ni2": {"Vzz_1e21_V_per_m2": -2.92, "asymmetry": 0.51, "isotope": "61Ni", "quadrupole_coupling_size_MHz": 11.5, "highest_NQR_line_MHz": 5.97}, "Cu1": {"Vzz_1e21_V_per_m2": -2.44, "asymmetry": 0.57, "Vzz_axis": "along c", "isotope": "63Cu", "quadrupole_coupling_size_MHz": 13.0, "highest_NQR_line_MHz": 6.84}, "Cu2": {"Vzz_1e21_V_per_m2": -3.57, "asymmetry": 0.22, "Vzz_axis": "along c", "isotope": "63Cu", "quadrupole_coupling_size_MHz": 19.0, "highest_NQR_line_MHz": 9.58}, "Cu3": {"Vzz_1e21_V_per_m2": 1.94, "asymmetry": 0.39, "Vzz_axis": "along c (towards a neighbouring Cu)", "isotope": "63Cu", "quadrupole_coupling_size_MHz": 10.3, "highest_NQR_line_MHz": 5.29}}}, "ground_state": {"method": "r²SCAN", "program": "our DFT code", "energy_above_hull_meV_per_atom": 48, "magnetic_order": "none"}, "notes_on_the_results": {"notes": ["By Löwdin's projections, Cu1's d orbitals hold 9.77 electrons, and dxy + dx²−y² − (dxz + dyz)/2 − dz² is +0.04, with z along the axis of Vzz; Cu2's d orbitals hold 9.76 electrons, and dxy + dx²−y² − (dxz + dyz)/2 − dz² is +0.04, with z along the axis of Vzz; Cu3's d orbitals hold 9.77 electrons, and dxy + dx²−y² − (dxz + dyz)/2 − dz² is −0.04, with z along the axis of Vzz. These counts move charge from anions to cations, so they compare only between sites with like neighbours, and to about 0.03 electron. A positive imbalance makes Vzz more positive, but uneven p orbitals, which aren't counted, often outweigh it.", "The gradient at Ni1 and Ni2 is less sure than the known error says. In our repeats of gradients over 0.3 × 10²¹ V/m² that passed our other checks, our DFT code's and VASP's sizes differed by over a quarter at 17 of 48 sites of Ni and 12 of 44 of Ir, against 4% of all others.", "At Ca, Ni1 and Ni2, a coarser mesh of k-points may change the gradient by up to a quarter, or by 0.04 × 10²¹ V/m² where it is small."]}, "run_times": {"this_property": ["Our DFT code, r²SCAN single point with electric field gradients, 2 runs (13 atoms): 15 s (540 k-points) and 25 s (1,215 k-points) on 16 vCPUs (AMD EPYC).", "Our DFT code, r²SCAN single point (13 atoms, 540 k-points): 26 s on 16 vCPUs (AMD EPYC).", "Together these used 18 vCPU-minutes."]}}